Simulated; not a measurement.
{"formula": "NaAg2GaF6", "space_group": "P2_1/c", "property": "band gap", "method": {"name": "HSE06, without phonons or spin–orbit coupling, but for the values that name the coupling", "program": "dft"}, "notes": ["The change that spin–orbit coupling makes to the gap is from HSE06 made self-consistent with it.", "Coordinates of k are in the reciprocal axes of the conventional cell."], "structure": {"cell": {"a": 5.654, "b": 5.72, "c": 9.793, "beta": 125.35}, "sites": [["Na", "2a", 0, 0, 0], ["Ag", "4e", 0.2376, 0.0395, 0.7487], ["Ga", "2d", 0.5, 0, 0.5], ["F", "4e", 0.1905, 0.1925, 0.4558], ["F", "4e", 0.2614, 0.7331, 0.4468], ["F", "4e", 0.3647, 0.0289, 0.2726]], "relaxed_in": "r²SCAN", "starting_structure": "a calculated one from the Alexandria database"}, "values": {"band_gap_eV": 4.11, "gap_type": "indirect", "valence_top_at": "zone-boundary point k = (0.5, 0, −1)", "conduction_bottom_at": "Γ", "least_direct_gap_eV": 4.21, "least_direct_gap_at": "Γ", "band_gap_with_spin_orbit_eV": 4.01, "least_direct_gap_with_spin_orbit_eV": 4.06}, "ground_state": {"method": "r²SCAN", "program": "dft", "energy_above_hull_meV_per_atom": 0, "band_gap_eV": 2.57, "magnetic_order": "none"}, "notes_on_the_results": {"on_the_method": {"known_error": "In our tests on ten ionic halides to which it gave 4 to 6 eV, HSE06 was 1.1 to 2.6 eV narrower than the measured band gap."}}, "run_times": {"this_property": ["HSE06 single point with band energies, 2 runs (20 atoms): 18 s (24 k-points, bands at 5 k-points) and 60 s (36 k-points, bands at 7 k-points) on 16 vCPUs (Intel Xeon).", "r²SCAN+SOC single point with band energies (20 atoms, 24 k-points, with a search for the band edges over many further k-points): 15 s on 16 vCPUs (Intel Xeon).", "HSE06+SOC single point (20 atoms, 24 k-points): 1.8 min on 16 vCPUs (Intel Xeon).", "Together these used 54 vCPU-minutes."]}}